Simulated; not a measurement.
{"formula": "Li2NpZrO6", "space_group": "R3", "property": "refractive index and optical absorption", "method": {"name": "r²SCAN by independent particles, moved to HSE06's gap, without excitons, local fields, phonons or spin–orbit coupling", "program": "dft", "known_error": "We have no test on magnets, and in our tests on 54 other crystals with direct gaps over 1.2 eV, it missed the refractive index measured below the gap by 3% on average."}, "notes": ["In a magnet one shift for all transitions is crude, and those within an ion's own shell, which colour many such crystals, are missing. With Np, spin–orbit coupling could lower the edge by anything from almost nothing to about 1.2 eV, and no value from this spectrum is corrected for that. If p, d or f levels of Np form a band edge, spin–orbit coupling mixes them, which can brighten a weak or forbidden transition, though not one that parity forbids, and can shrink the spread between polarisations. r²SCAN misplaces the f levels of Np, so the transitions from or to them are unreliable.", "Spin–orbit coupling, which is left out, splits a partly filled f shell, and may change the gap and this spectrum markedly.", "The onsets share the error of HSE06's gap. We have no test on such magnets, and in our tests on four magnetic dioxides of actinides HSE06 missed the measured gap by 0.3 eV on average.", "The remaining notes are on the crystal's structure and ground state.", "A partly filled 5f shell has several states in r²SCAN, and a calculation can end in one that is up to 0.1 eV per atom above the lowest, with another gap and another ranking of the magnetic orders.", "The ground state's moments on neptunium are the spins alone, without the orbital moments that spin–orbit coupling brings. The real moments on neptunium, and their order, may be quite different, or they may vanish.", "r²SCAN puts the filled 5f levels of neptunium too high and the empty ones too low, so the real gap may be much wider than r²SCAN's, as it was by 1.5 to 2 eV in our tests of three dioxides.", "With spin–orbit coupling a gap in r²SCAN is usually too narrow, so it needn't be nearer the real one than the gap without.", "r²SCAN can choose the wrong magnetic order, or give one to a crystal that really has none."], "caution": "Some of these results are doubtful; see the notes after them.", "structure": {"cell": {"a": 5.301, "c": 14.405}, "sites": [["Li", "3a", 0, 0, 0], ["Li", "3a", 0, 0, 0.4907], ["Np", "3a", 0, 0, 0.7128], ["Zr", "3a", 0, 0, 0.2154], ["O", "9b", 0.0336, 0.3431, 0.7897], ["O", "9b", 0.0335, 0.6856, 0.2918]], "relaxed_in": "r²SCAN", "starting_structure": "a calculated one from the Alexandria database"}, "values": {"refractive_index_at_long_wavelengths": 2.11, "electronic_permittivity": 4.45, "refractive_index_at_589_nm": 2.17, "refractive_index_at_589_nm_by_polarisation": {"across c": 2.16, "along c": 2.19}, "birefringence_at_long_wavelengths": 0.023, "birefringence_at_589_nm": 0.026, "abbe_number": 25, "onset_of_direct_absorption_at_1_per_μm_eV": 4.55, "onset_above_band_gap_eV": 0.65, "onset_of_direct_absorption_at_10_per_μm_eV": 4.76, "direct_absorption_at_589_nm_per_μm": 0, "efficiency_of_an_ideal_solar_cell_0.5_μm_thick_by_direct_absorption_percent": 0.0}, "ground_state": {"method": "r²SCAN", "program": "dft", "energy_above_hull_meV_per_atom": 53, "magnetic_order": "antiferromagnetic"}, "notes_on_the_results": {"notes": ["Every transition is moved up by 1.80 eV, which makes the least direct gap 3.92 eV, as in HSE06. That is also its band gap, to within 0.02 eV.", "The transition across r²SCAN's least direct gap is forbidden or nearly so: its Kane energy 2|p|²/m is under 0.01 eV. No transition at that point up to 3.0 eV higher has a mean Kane energy of 1 eV.", "Direct absorption that is under 1 per μm, but can still matter in a thick piece, begins at the least direct gap of 3.92 eV.", "Some polarisation reaches 1 per μm at 4.02 eV, but from 4.08 to 4.54 eV none does, and only at 4.57 eV do they all. By axis, it is first reached at 4.02 eV across c and 4.57 eV along c. In between, the strongest absorption falls back to 0.00 per μm, at 4.36 eV.", "Up to 11 eV, the mean ε₂, smoothed by 0.1 eV, has peaks of 5.7 at 5.4 eV, 4.8 at 6.7 eV and 5.6 at 8.5 eV.", "A weaker band lies below the main absorption, and the onset at 1 per μm may be either's."]}, "run_times": {"this_property": ["HSE06 single point with band energies, 2 runs (20 atoms, 32 k-points, bands at 1 k-point, spin-polarised): 84 s to 2.5 min each on 16 vCPUs.", "PBEsol+U single point, 2 runs (20 atoms, 16 k-points, spin-polarised): 19 to 20 s each on 4 vCPUs (Intel Xeon).", "PBEsol+U search for the lowest filling of the orbitals (20 atoms, 16 k-points, spin-polarised, light settings): 45 s on 4 vCPUs (Intel Xeon).", "r²SCAN single point with independent-particle optics, 2 runs (20 atoms, 196 k-points, spin-polarised): 58 s (1 k-point for the optics, 62 empty bands) and 14 min (88 empty bands, k·p interpolation between the k-points) on 16 vCPUs (Intel Xeon).", "Together these used 5.2 vCPU-hours."]}}